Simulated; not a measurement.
{"formula": "La2CuAg3", "space_group": "Fmmm", "property": "relaxed structure and formation energy", "method": {"name": "r²SCAN", "program": "dft", "known_error": "On alloys and other crystals with few anions or none in our tests, it missed measured formation enthalpies by 0.05 eV per atom and volumes by 1.5% on average. Its competing phases and elements may have used any of our builds. Put on one zero, their energies agreed within 0.13 meV per atom in nine of ten, but about one magnetic run in fifty ended in another state."}, "notes": ["A learned potential took the relaxation's first steps, and DFT finished it. No distortion of lower symmetry was looked for, except any that an order of spins or orbitals brings, so the crystal may be unstable against one.", "The hull is built from a list of measured and predicted phases of these elements, in the same method. Most of those were relaxed by a learned potential and then loosely by DFT, which in a few left the potential's cell as it was.", "In our tests the cohesive energies of 22 transition metals missed by 0.4 eV per atom on average, and a compound carries its elements' errors in proportion.", "The states at the Fermi level are averaged over about 0.1 eV.", "A label such as La1 counts that element's sites, in the structure's order.", "The formation energy is relative to double hcp La, fcc Cu and fcc Ag."], "structure": {"cell": {"a": 7.604, "b": 9.325, "c": 16.161}, "sites": [["La", "8f", 0.25, 0.25, 0.25], ["La", "8g", 0.25, 0, 0], ["Cu", "8i", 0, 0, 0.1666], ["Ag", "8i", 0, 0, 0.3287], ["Ag", "16m", 0, 0.243, 0.0854]], "relaxed_in": "r²SCAN", "before_relaxation": {"source": "a calculated one from the Alexandria database", "space_group": "Fmmm", "cell": {"a": 7.564, "b": 9.453, "c": 16.314}, "sites": [["La", "8f", 0.25, 0.25, 0.25], ["La", "8g", 0.2498, 0, 0], ["Cu", "8i", 0, 0, 0.166], ["Ag", "8i", 0, 0, 0.3288], ["Ag", "16m", 0, 0.2435, 0.0856]]}}, "values": {"formation_energy_eV_per_atom": -0.25, "energy_above_hull_meV_per_atom": 24, "cohesive_energy_eV_per_atom": 3.64, "band_gap_eV": 0.0, "states_at_fermi_level_per_eV_per_atom": 0.66, "unenhanced_sommerfeld_coefficient_mJ_per_K2_per_mol_of_atoms": 1.56, "density_g_per_cm3": 7.71, "volume_Å3_per_atom": 23.88, "magnetic_order": "none", "dimensions_of_bonding": 3, "is_polar": false, "nearest_neighbours_Å": {"Cu–Ag": 2.62, "La–Ag": 3.26}, "neighbours": {"La1": "8 Ag at 3.27 Å, 4 Cu at 3.30 Å and 2 La at 3.80 Å", "La2": "10 Ag (4 at 3.26 and 6 at 3.36 Å), 2 Cu at 3.30 Å and 2 La at 3.80 Å", "Cu": "3 Ag at 2.62 Å and 6 La at 3.30 Å", "Ag1": "1 Cu at 2.62 Å, 2 Ag at 2.77 Å and 6 La (4 at 3.27 and 2 at 3.36 Å)", "Ag2": "1 Cu at 2.62 Å, 2 Ag at 2.76 and 2.77 Å and 6 La (2 at 3.26, 2 at 3.27 and 2 at 3.36 Å)"}, "lowest_mixture_of_other_formulas": [{"formula": "LaAg2", "space_group": "Imma", "share_of_atoms": 0.75, "formation_energy_eV_per_atom": -0.3, "structure_is_from": "the Materials Project"}, {"formula": "LaCu2", "space_group": "P6/mmm", "share_of_atoms": 0.25, "formation_energy_eV_per_atom": -0.195, "structure_is_from": "the Materials Project"}], "energy_above_that_mixture_meV_per_atom": 24}, "notes_on_the_results": {"notes": ["Another structure of this formula, one from Alexandria in space group Pmm2, lies 3 meV per atom below the crystal, which counts as a tie, and has nearly the same volume.", "No lower state came from starting with parallel or opposed spins."]}, "run_times": {"relaxation_and_ground_state": ["The learned potential PET-MAD, first guess at the structure, which DFT may not use (12 atoms): 10 s on 4 vCPUs (Intel Xeon).", "r²SCAN single point, 8 runs (12 atoms): from 17 s (144 k-points, light settings) to 53 s (297 k-points) on 4 vCPUs (Intel Xeon), summing to 4.6 min.", "r²SCAN single point, 4 runs (spin-polarised, light settings): from 27 s (24 atoms, 64 k-points) to 43 s (24 atoms, 72 k-points) on 16 vCPUs (Intel Xeon), summing to 2.2 min.", "r²SCAN relaxation (12 atoms, 189 k-points, 5 steps): 24 s on 16 vCPUs (Intel Xeon).", "r²SCAN single point with band energies (12 atoms, 189 k-points, bands at 137 k-points): 23 s on 16 vCPUs (Intel Xeon).", "Together these used 67 vCPU-minutes."]}}